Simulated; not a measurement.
{"formula": "C7H6BFO3", "space_group": "P-1", "property": "lattice thermal conductivity", "of": {"temperature_K": 300}, "method": {"name": "the phonons' Boltzmann equation with three-phonon, four-phonon and isotope scattering, and wave-like tunnelling between branches, on forces from r²SCAN+rVV10", "program": "The DFT code, phono3py 4.13 and FourPhonon 1.3, with our own scripts for the force constants", "known_error": "In our tests near 300 K, some in PBEsol, crystals that were too anharmonic for this method or had imaginary modes came out at 0.3 to 4 times the measured value."}, "notes": ["An element's sites are numbered in the order in which the structure lists them.", "Wavevectors q are in the reciprocal axes of the conventional cell.", "The remaining notes are on the crystal's structure and ground state.", "In a crystal of molecules, the gap in r²SCAN+rVV10 was typically 35 to 45% narrower than by G₀W₀ in our tests."], "caution": "Some of these results are doubtful; see the notes after them.", "structure": {"cell": {"a": 6.834, "b": 7.479, "c": 7.966, "alpha": 102.57, "beta": 104.73, "gamma": 113.55}, "sites": [["C", "2i", 0.1552, 0.346, 0.1755], ["C", "2i", 0.1694, 0.273, 0.3205], ["C", "2i", 0.2071, 0.5535, 0.2166], ["C", "2i", 0.2322, 0.3954, 0.5057], ["C", "2i", 0.2372, 0.2885, 0.6386], ["C", "2i", 0.2696, 0.6806, 0.398], ["C", "2i", 0.2842, 0.6083, 0.5458], ["H", "2i", 0.1104, 0.2439, 0.0366], ["H", "2i", 0.1889, 0.1231, 0.5796], ["H", "2i", 0.2027, 0.6183, 0.1074], ["H", "2i", 0.3103, 0.8423, 0.4258], ["H", "2i", 0.393, 0.6072, 0.8888], ["H", "2i", 0.4385, 0.0684, 0.8662], ["B", "2i", 0.3655, 0.7806, 0.7423], ["O", "2i", 0.2913, 0.3645, 0.8071], ["O", "2i", 0.3792, 0.9661, 0.7402], ["O", "2i", 0.4269, 0.7543, 0.9081], ["F", "2i", 0.1234, 0.0722, 0.2793]], "relaxed_in": "r²SCAN+rVV10", "starting_structure": "a measured one from the Crystallography Open Database"}, "values": {"conductivity_W_per_m_K": null}, "ground_state": {"method": "r²SCAN+rVV10", "program": "dft", "energy_above_hull_meV_per_atom": 277, "magnetic_order": "none"}, "notes_on_the_results": {"notes": ["The conductivity isn't settled, since the calculation gives its phonons a mean width of 24.7% of their frequencies, counting none as over 100%, which is too wide for the method, whose limit is 8%. That width may be the method's error, since the crystal has stiff bonds, with phonons up to 3411 cm⁻¹, and where such bonds swing, as in a molecular ion, this method can overstate four-phonon scattering. Without four-phonon scattering, whose calculated rates are unsure once they are so high, the mean width would be 3.3%. The fitted force constants give no imaginary phonon.", "Much of the heat would pass by tunnelling between modes, which this method overestimates in a crystal of weakly bound layers, chains or molecules. The solution itself came to 1.33 W/(m K), as a mean over directions. That and the figures below may be far off, and count as no values. In our tests, crystals that were too anharmonic mostly came out at 0.4 to 0.9 times their measured conductivities, but CuI at 4 times. The force constants were fitted to the forces in 142 randomly displaced supercells, with Born charges found by perturbation theory with r²SCAN.", "By direction, the solution came to 0.34 W/(m K) along a, 1.91 along b and 1.63 along c, and its principal values are 0.20, 1.60 and 2.19. The lowest lies 16° from a. The lowest isn't settled, since much of it is tunnelling between modes, which this method overestimates across weakly bound layers or chains. The middle principal value, 1.60, may be too high, since 85% of it is tunnelling between modes, which this method overestimates across weakly bound chains or molecules.", "The heat capacity is 1.79 MJ/(m³ K). In displacements as large as classical thermal motion's, the cubic forces are 13% of the harmonic ones. The strongest bonds set that figure, which says little of a loosely held atom. Over all the modes, most of which carry little heat, the phonons' widths are on average 24.7% of their frequencies, and would be 3.3% without four-phonon scattering. Four-phonon collisions make 42% of the scattering of those that carry the heat.", "Half of the heat is carried by phonons below 36 cm⁻¹, and nine tenths below 80, in a spectrum that reaches 3411 and whose widest gap runs from 1684 to 3046. Half is carried by free paths of over 4.1 nm, in modes that hold 0.59% of the heat capacity. Half is carried by phonons that are faster than 2.1 km/s, and half by those that live longer than 1.9 ps. These medians follow whichever modes still carry the heat, so more scattering can raise them.", "By frequency, in steps of 50 cm⁻¹ from zero, the shares of the heat are 80, 12, 2, 0, 0 and 1%, with 4% above 300. By branch, counted from the lowest at each wavevector, the first 6 carry 37, 21, 25, 3, 2 and 2%, and the other 102 together 10%.", "These are the 8 modes with the largest shares of the heat on this mesh of 125 wavevectors, each with its number of equivalent wavevectors, its frequency, speed and lifetime, and their joint share: branch 1 at q = (1/5, 0, 0), ×2, 11 cm⁻¹, 2.5 km/s, 5.8 ps, 6.6%; branch 3 at q = (1/5, 0, −1/5), ×2, 40 cm⁻¹, 3.5 km/s, 2.5 ps, 5.6%; branch 1 at q = (1/5, −1/5, 0), ×2, 22 cm⁻¹, 2.8 km/s, 3.4 ps, 5.1%; branch 3 at q = (1/5, −1/5, 0), ×2, 37 cm⁻¹, 3.0 km/s, 2.8 ps, 4.7%; branch 3 at q = (1/5, 0, 0), ×2, 36 cm⁻¹, 3.1 km/s, 2.2 ps, 4.0%; branch 2 at q = (0, 1/5, −1/5), ×2, 27 cm⁻¹, 2.1 km/s, 4.2 ps, 3.3%; branch 1 at q = (1/5, 0, −1/5), ×2, 22 cm⁻¹, 2.3 km/s, 3.3 ps, 3.2%; branch 1 at q = (0, 1/5, 0), ×2, 15 cm⁻¹, 1.7 km/s, 5.6 ps, 2.9%. The modes nearest Γ also stand for the longer waves that the mesh misses, so their shares, and those of the lowest frequencies, depend on the mesh. The four-phonon rates are sampled at random, so the lifetime and share of a mode that is scattered mostly that way can be far off.", "It would be 19% higher without four-phonon scattering, the same with one isotope of each element, and the same by relaxation times. Tunnelling between modes gives 86% of it, or 1.1 W/(m K), which is left out of the shares of the heat above. Our own correction for the longest sound waves, which phono3py's mesh samples poorly, gives 4% of the conductivity. In grains of 100 nm, whose walls scatter every phonon, it is 1.32 W/(m K), or 99% as much. That includes 1.1 W/(m K) of tunnelling, which was calculated again with the walls' scattering added to the modes' widths. Of the heat in those grains, tunnelling aside, half is carried below 36 cm⁻¹ and nine tenths below 85, and the lowest three branches carry 82%. Tunnelling isn't calculated again for the mean values without four-phonon scattering and with one isotope of each element, but is held at 1.1 W/(m K).", "By the fitted force constants, the lowest optical mode at Γ is 56 cm⁻¹, with 54% of its kinetic energy on C (12% on C1 and 10% on C2), 24% on F and 17% on O; and the lowest mode of the waves that double the cell, at q = (1/2, 0, 0), is 23 cm⁻¹, moving the atoms mostly along c, with 49% of its kinetic energy on C and 31% on O (11% on O2 and 11% on O3). Under 40 cm⁻¹ the fit can be off by tens of cm⁻¹, and can hide a weak instability. A mode can be low because its atoms are heavy, so these shares needn't show which atom is held most loosely.", "At 300 K its phonons are strongly damped. Heat then also shifts their frequencies, which is left out, and can change the value by a third or more. The widths and the four-phonon share may be too high, and the conductivity too low, since the crystal has stiff bonds, with phonons up to 3411 cm⁻¹, and where such bonds swing, as in a molecular ion, this method can overstate four-phonon scattering. Hydrogen's zero-point motion is large, and its effect on the force constants is left out. In our test, r²SCAN gave LiH 1.5 times its measured conductivity, and NaH 3 times a pressed pellet's.", "In its harmonic spectrum, by frozen waves, a mode at Γ or on the zone's boundary is too soft, beside the calculation's noise, to be sure of its frequency or that it's real.", "The remaining notes are on the crystal's structure and ground state.", "Its volume ends 9% smaller than in the measured structure from which it began. The calculation leaves out thermal and zero-point expansion."]}, "run_times": {"this_property": ["Drawing of randomly displaced supercells: 8 s on 4 vCPUs (AMD EPYC).", "r²SCAN+rVV10 single point, 146 runs: from 4 s (108 atoms, 2 k-points) to 33 s (180 atoms, 4 k-points) on 16 vCPUs, summing to 19 min.", "r²SCAN DFPT permittivity and Born charges with their ground state (36 atoms, 36 k-points, further k-points of its own for the field's response): 12 s on 16 vCPUs (AMD EPYC).", "phono3py and FourPhonon, phonon Boltzmann transport with three-phonon scattering and randomly sampled four-phonon processes, after a fit of force constants to given forces (36 atoms, 125 three-phonon q-points): 34 min on 32 vCPUs (AMD EPYC).", "Together these used 23 vCPU-hours."]}}